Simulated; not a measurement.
{"formula": "TlInS2", "space_group": "R-3m", "property": "elastic stiffness", "method": {"name": "r²SCAN, from the stresses under strains of about 1% with the atoms relaxed, at 0 K", "program": "dft", "known_error": "In our tests of r²SCAN on semiconductors and insulators without moments, the bulk modulus was typically 6% from the measured one (167 crystals), and the shear modulus 4%, mostly too high (57)."}, "notes": ["The constants are the independent ones, in Voigt's notation, with x along a and y in the plane of a and b.", "The first three moduli are a polycrystal's, as Hill's means of Reuss's and Voigt's bounds, and they give the sound speeds and the Debye temperature. The hydrostatic bulk modulus is a single crystal's, in the limit of zero pressure. The minimum conductivity is Cahill's estimate of what vibrations alone would carry in the same solid fully disordered, at high temperature, and isn't the crystal's.", "An elastically stable crystal can still have unstable vibrations.", "The values leave out spin–orbit coupling.", "The remaining notes are on the crystal's structure and ground state.", "The measured crystal that matches it was made under high pressure, and may be only metastable at normal pressure."], "caution": "The crystal's structure or ground state is in some doubt; see the notes after the results.", "structure": {"cell": {"a": 3.871, "c": 22.428}, "sites": [["Tl", "3a", 0, 0, 0], ["In", "3b", 0, 0, 0.5], ["S", "6c", 0, 0, 0.2307]], "relaxed_in": "r²SCAN", "starting_structure": "a measured one from the Crystallography Open Database"}, "values": {"bulk_modulus_GPa": 54.1, "shear_modulus_GPa": 25.6, "young_modulus_GPa": 66.4, "poisson_ratio": 0.3, "elastically_stable": true, "elastic_constants_GPa": {"C11": 91.9, "C12": 38.8, "C13": 34.8, "C33": 87.1, "C44": 25.4, "C14": 6.3}, "density_g_per_cm3": 6.56, "hydrostatic_bulk_modulus_GPa": 54.1, "bulk_modulus_bounds_GPa": [54.1, 54.2], "shear_modulus_bounds_GPa": [25.0, 26.3], "universal_anisotropy_index": 0.27, "bulk_over_shear_modulus": 2.11, "young_moduli_along_x_y_z_GPa": [67.3, 67.3, 68.6], "linear_compressibilities_along_x_y_z_per_TPa": [5.84, 5.84, 6.82], "longitudinal_sound_speed_km_per_s": 3.67, "transverse_sound_speed_km_per_s": 1.98, "mean_sound_speed_km_per_s": 2.21, "debye_temperature_K": 227, "minimum_lattice_thermal_conductivity_W_per_m_K": 0.51}, "ground_state": {"method": "r²SCAN", "program": "dft", "energy_above_hull_meV_per_atom": 0, "magnetic_order": "none"}, "notes_on_the_results": {"notes": ["The remaining notes are on the crystal's structure and ground state.", "Without spin–orbit coupling, a narrow gap in r²SCAN of a compound of Sb, Te, Hg or Tl can be too wide as well as too narrow."]}, "run_times": {"this_property": ["r²SCAN relaxation in a fixed cell for the elastic constants, 4 runs (4 atoms, 578 k-points, 3 steps): 9 to 15 s each on 16 vCPUs (AMD EPYC), summing to 44 s."]}}